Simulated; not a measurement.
{"title": "Y dissolved in NiAl", "series": ["Guests in NiAl, on the Al site", "Guests in NiAl, on the Ni site", "Y in intermetallic compounds, on a host atom's site"], "method": "Plane-wave PAW DFT in our DFT code, in a neutral periodic cell of the ideal crystal, of fixed size, at 0 K, with no zero-point energy or spin–orbit coupling. The learned potential PET-OMat-S 1.0 proposed starting structures, and gives none of the values. r²SCAN relaxed them with quicker settings: a 2×2×2 k-mesh, a smearing of 0.2 eV, coarser grids, larger cores for a host's late metals, and plane waves that fade out around 390 eV. r²SCAN's energies are single points at those structures, on a 6×6×6 mesh (interpolated from a coarser one) with that cutoff at 510 eV and a search for lower electronic and magnetic states, and are extrapolated from a smearing of 0.1 eV to none. PBEsol, RPBE and optB86b-vdW gave single points on the coarse mesh, with spin only where r²SCAN has moments and with those structures stretched to each one's own lattice, and take r²SCAN's correction for the mesh.", "definitions": "A solution energy is that of putting one guest atom in the crystal, and is positive where that costs energy. The guest comes from hexagonal close-packed Y. A removed host atom goes to a reservoir at either of two limits. Each is where the host meets that pure element (face-centred cubic Ni; face-centred cubic Al) or, if that comes first, where the other element's vacancies cost nothing. Each method has its own limits, which are named as in r²SCAN. These are outer bounds, which ignore antisites, the host's other compounds and any that the guest would form. A relaxation volume is by how much the defect would swell a free crystal, from the cell's pressure. The strain energy is roughly what that swelling would take off the solution energy, and hasn't been taken off. A route's highest saddle includes the making of any vacancy, and so is its activation energy in equilibrium, along its easiest direction. Routes and sites that aren't listed aren't compared, and may be lower.", "known_errors": "These solution energies haven't been checked against measurements. In compounds, activation energies were on average 51% off the measured ones, and 9 of 10 were too high. That misses our mark for the values. In tests, a final mesh 1.6 times as dense moved 9 solution energies by 0.03 eV on average (0.9% of their size, and 0.06 eV at most). Cells of twice the size moved 15 solution energies by 0.05 eV on average (1.4% of their size, and 0.19 eV at most). VASP in our DFT code's place moved 9 solution energies by 0.01 eV on average (0.3% of their size, and 0.03 eV at most).", "doubts": ["Some of these results are doubtful; see the notes after them."], "host": {"name": "NiAl", "structure": "CsCl type", "space_group": "Pm-3m (221)", "r²SCAN lattice constants, Å": [2.864, 2.864, 2.864], "r²SCAN bulk modulus, GPa": 176, "supercell": "108 sites, at least 12.15 Å from their images", "formation energy, eV per atom": {"r²SCAN": -0.67, "PBEsol": -0.67, "RPBE": -0.64, "optB86b-vdW": -0.66}, "r²SCAN mean Bader charges, e": {"Ni": -1.94, "Al": 1.94}, "r²SCAN chemical potentials, in eV from the pure elements'": {"Ni-rich": {"Ni": 0.0, "Al": -1.35}, "Al-rich (where Ni vacancies cost nothing)": {"Ni": -1.06, "Al": -0.29}}}, "sites": {"on the Ni site": {"solution energy, eV": {"against pure Ni": {"r²SCAN": 4.05, "PBEsol": 3.76, "RPBE": 3.52, "optB86b-vdW": 3.62}, "Ni-rich": {"r²SCAN": 4.05, "PBEsol": 3.76, "RPBE": 3.52, "optB86b-vdW": 3.62}, "Al-rich (where Ni vacancies cost nothing)": {"r²SCAN": 2.99, "PBEsol": 2.64, "RPBE": 2.48, "optB86b-vdW": 2.55}}, "agreement": "r²SCAN, PBEsol, RPBE and optB86b-vdW put its value against pure Ni from 3.52 to 4.05 eV, a spread of 13% of r²SCAN's value.", "in r²SCAN": {"guest's nearest atoms' distances, Å": {"Al": [2.73, 2.73, 2.73, 2.73, 2.73, 2.73, 2.73, 2.73], "Ni": [2.84, 2.84, 2.84, 2.85, 2.85, 2.85]}, "guest's Bader charge, e": 1.16, "guest's Bader volume, Å³": 13.4, "guest's moment, μB": 0.0, "relaxation volume, Å³": 21.6, "those distances in the perfect crystal, Å": {"Al": [2.48, 2.48, 2.48, 2.48, 2.48, 2.48, 2.48, 2.48], "Ni": [2.86, 2.86, 2.86, 2.86, 2.86, 2.86]}, "guest's distance from the site, Å": 0.0, "largest move of a host atom, Å": 0.25, "strain energy of the fixed cell, eV": 0.2, "atoms around the guest (x y z from it, Å)": "Al -1.58 -1.58 1.57; Al 1.58 -1.57 1.57; Al -1.58 -1.57 -1.57; Al 1.58 -1.57 -1.57; Al 1.58 1.58 1.57; Al -1.58 1.58 1.57; Al -1.58 1.58 -1.57; Al 1.58 1.58 -1.57; Ni -2.84 0.00 0.00; Ni 2.84 0.00 0.00; Ni 0.00 -2.84 0.00; Ni 0.00 0.00 -2.85; Ni 0.00 2.85 0.00; Ni 0.00 0.01 2.85"}}, "on the Al site": {"solution energy, eV": {"against pure Al": {"r²SCAN": 2.27, "PBEsol": 1.98, "RPBE": 1.89, "optB86b-vdW": 1.83}, "Ni-rich": {"r²SCAN": 0.92, "PBEsol": 0.64, "RPBE": 0.62, "optB86b-vdW": 0.52}, "Al-rich (where Ni vacancies cost nothing)": {"r²SCAN": 1.98, "PBEsol": 1.76, "RPBE": 1.66, "optB86b-vdW": 1.59}}, "agreement": "r²SCAN, PBEsol, RPBE and optB86b-vdW put its value against pure Al from 1.83 to 2.27 eV, a spread of 19% of r²SCAN's value.", "in r²SCAN": {"guest's nearest atoms' distances, Å": {"Ni": [2.62, 2.62, 2.62, 2.62, 2.62, 2.62, 2.62, 2.62], "Al": [2.94, 2.94, 2.94, 2.94, 2.94, 2.94]}, "guest's Bader charge, e": 1.43, "guest's Bader volume, Å³": 12.3, "guest's moment, μB": 0.0, "relaxation volume, Å³": 14.9, "those distances in the perfect crystal, Å": {"Ni": [2.48, 2.48, 2.48, 2.48, 2.48, 2.48, 2.48, 2.48], "Al": [2.86, 2.86, 2.86, 2.86, 2.86, 2.86]}, "guest's distance from the site, Å": 0.0, "largest move of a host atom, Å": 0.14, "strain energy of the fixed cell, eV": 0.1, "atoms around the guest (x y z from it, Å)": "Ni 1.51 1.51 1.51; Ni -1.51 1.51 1.51; Ni 1.51 -1.51 1.51; Ni -1.51 -1.51 -1.51; Ni 1.51 -1.51 -1.51; Ni -1.51 1.51 -1.51; Ni -1.51 -1.51 1.51; Ni 1.51 1.51 -1.51; Al 0.00 0.00 2.94; Al 0.00 0.00 -2.94; Al 0.00 -2.94 0.00; Al -2.94 0.00 0.00; Al 0.00 2.94 0.00; Al 2.94 0.00 0.00"}}}, "compared": {"Ni-rich": {"lowest of these sites": {"r²SCAN": "Al site", "PBEsol": "Al site", "RPBE": "Al site", "optB86b-vdW": "Al site"}, "each route's highest saddle over the guest on its lowest site, or in a pair with a vacancy where that lies lower, eV": {"by Ni vacancies": {"r²SCAN": 6.36, "PBEsol": 6.38, "RPBE": 5.89, "optB86b-vdW": 6.17}, "by Al vacancies": {"r²SCAN": 2.58, "PBEsol": 2.45, "RPBE": 2.13, "optB86b-vdW": 2.21}}, "such a pair's depth under the lowest site, with its vacancy paid for and with no clusters, eV": {"on Al sites": {"r²SCAN": -0.03, "PBEsol": -0.05, "RPBE": 0.0, "optB86b-vdW": 0.0}}, "lowest of these routes": {"r²SCAN": "by Al vacancies", "PBEsol": "by Al vacancies", "RPBE": "by Al vacancies", "optB86b-vdW": "by Al vacancies"}}, "Al-rich (where Ni vacancies cost nothing)": {"lowest of these sites": {"r²SCAN": "Al site", "PBEsol": "Al site", "RPBE": "Al site", "optB86b-vdW": "Al site"}, "each route's highest saddle over the guest on its lowest site, eV": {"by Ni vacancies": {"r²SCAN": 3.18, "PBEsol": 3.02, "RPBE": 2.77, "optB86b-vdW": 2.97}, "by Al vacancies": {"r²SCAN": 3.64, "PBEsol": 3.57, "RPBE": 3.17, "optB86b-vdW": 3.27}}, "lowest of these routes": {"r²SCAN": "by Ni vacancies", "PBEsol": "by Ni vacancies", "RPBE": "by Ni vacancies", "optB86b-vdW": "by Ni vacancies"}}}, "notes_on_the_results": {"doubts": ["In r²SCAN the guest and a vacancy on the Ni sites still attract by 0.29 eV when 4.96 Å apart. If that comes from the cell's size, that site's solution, binding and activation energies are off by up to as much.", "The route by Ni vacancies has doubts, which its own record lists."]}, "run_times": ["r²SCAN relaxation of the perfect supercell, in our DFT code (108 atoms): 32 s on 16 vCPUs (AMD EPYC).", "r²SCAN single points at the full cutoff, on the fine mesh with a search for lower electronic states, and on the coarse mesh, in our DFT code (108 atoms): 1,017 s on 16 vCPUs (AMD EPYC).", "single points in PBEsol, RPBE, optB86b-vdW, in our DFT code (108 atoms): 93 s on 8 vCPUs (AMD EPYC).", "relaxations of a reference crystal or molecule in each functional, in our DFT code, 8 runs (1 to 2 atoms): 6 to 23 s each on 8 vCPUs (AMD EPYC, Intel Xeon).", "a search for single sites' forms with the learned potential PET-OMat-S 1.0, which only proposes structures, 2 runs (108 atoms): 29 to 67 s each on 4 vCPUs (AMD EPYC, Intel Xeon).", "r²SCAN relaxations of one site, in our DFT code, 2 runs (108 atoms): 31 to 36 s each on 8 vCPUs (AMD EPYC).", "r²SCAN single points at the full cutoff, on the fine mesh with a search for lower electronic states, and on the coarse mesh, in our DFT code, 2 runs (108 atoms): 57 to 63 s each on one H100.", "single points in PBEsol, RPBE, optB86b-vdW, in our DFT code, 2 runs (108 atoms): 12 to 17 s each on one H100."]}